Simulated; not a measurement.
{"material": "amorphous SiO₂/largely crystalline HfO₂ with an oxide layer of Sn, at 10.9×10¹⁴ cations/cm²", "family": "thinner and thicker dipole layers between amorphous silica and largely crystalline hafnia", "design": {"dopant": "Sn", "codopant": null, "share": 50, "cations": 12}, "added_cations_1e14_per_cm2": {"Sn": 10.88}, "method": "Learned potentials made this structure. NEP89 quenched the two films, and PET-MAD relaxed them, and then, with every mass set to 25 u, melted the middle of the stack at 5000 K, held it at 3200 K for 4.5 ps, cooled it to 1400 K in 9 ps and then to 100 K, and relaxed it. r²SCAN at 500 eV (PAW, Γ point, dipole correction) then relaxed it for up to 12 steps, towards 0.12 eV/Å. Atoms tagged 0 stayed where the potentials put them, and those tagged 2 moved as one body. The undoped stacks' and crystalline oxides' values were calculated beforehand in the DFT code, with the same PAW files. A threshold shift is the vacuum step of a blank, which is the same stack with a layer of HfO₂, less this stack's. The blank's layer has as many cations as this one. What HSE06 adds to the blank is taken from a blank with eight. No cell was tested for whether bonds still join the silica to the hafnia.", "check_against_measurements": "At this dose the method failed its check. With La, Al and Y, mean shifts from the blank were 0.37 V off, where predicting no shift gives 0.29, though the three came out in the measured order. From the stack with no layer, which wasn't the check's zero, they were 0.20 V off. The measured values were interpolated or scaled from other doses, and the other elements and quantities are unchecked at this one. No measured shift was compared for Sn.", "limits": "There is no silicon channel, gate metal or fixed charge, and the layer was put at the interface by hand. The potentials have no explicit long-range electrostatics. PET-MAD's energies favour large dipoles more than r²SCAN's do, so it probably exaggerates differences between layers. The slab's free faces can set its gap. The melt's height is fixed by an assumed volume for each oxide, which the added thickness mostly repeats.", "note": "This is one small glass. Its step scatters from glass to glass by 0.6 to 1.2 V, depending on the layer, so only the mean of many is a prediction. A state's shares are as the DFT code divides it among the atoms, and another division would give other shares.", "zero_of_the_shifts": "The blank only adds HfO₂ to HfO₂, which should shift nothing, yet its vacuum step lies 0.41 ± 0.05 V from that of the stack with no layer, for an unknown cause. So the zero of these shifts is unsure by about that much, and those from the blank were mostly more negative than the measured ones.", "threshold_shift_of_all_cells_V": {"mean": 0.073, "standard_error": 0.07, "cells": 122, "mean_from_the_stack_with_no_layer": 0.473}, "r2SCAN": {"vacuum_step_hafnia_less_silica_eV": 0.127, "slab_gap_eV": 1.069, "highest_filled_state_shares": {"O": 0.96, "Si": 0.0, "Hf": 0.04, "Sn": 0.0}, "lowest_empty_state_shares": {"O": 0.6, "Si": 0.03, "Hf": 0.01, "Sn": 0.36}, "threshold_shift_V": -1.384, "largest_force_left_eV_per_angstrom": 1.554, "dopants": {"Sn": {"effective_coordination_number": 4.7, "oxygen_bond_angstrom": 2.008, "share_of_its_oxygens_on_Si": 0.3, "share_of_its_oxygens_on_Hf": 0.5}}, "Si_O_Si_bridges": 41, "oxygens_on_one_Si": 14, "O_O_bonds": 0}, "HSE06_on_that_structure": {"vacuum_step_hafnia_less_silica_eV": 0.143, "slab_gap_eV": 2.032}, "structure_from_the_learned_potentials": {"cell_angstrom": [10.5, 10.5, 31.0], "elements": "O Si Si O O Si Si O O Si O O Si O O O O O Si O O O O O O O O O Si O O Si O O O Si Si O O O Si O O O Si O O Si O O Si Si Si O Si O O O O Si O O Si Si Si O Si Si O O O O Hf Hf O Hf Hf O O O Hf Hf O O O O O O O O O O Hf O O O Hf Hf Hf O O O O O O Hf O Hf O O O O O O O O O Hf Hf Hf O O O Hf O O O Hf O O Hf Hf Hf O O Hf O O Hf O O Hf O Hf O O O Sn O Sn Sn O O O O Sn Sn O O O O Sn Sn O Sn O O O O O O Sn O Sn O O Sn Sn O O", "tags": "100010111110100100110000101010101110111100001000010111000110101000100110121112112212122212122221121221112221121211222221211111121211212222111122111111111111111111111111111111111111", "positions_angstrom": [[10.366, 0.294, 9.908], [2.773, 7.508, 6.273], [5.548, 6.995, 7.077], [3.584, 1.217, 8.018], [2.265, 1.517, 10.208], [3.217, 6.475, 8.783], [10.278, 4.502, 10.685], [3.257, 4.479, 12.661], [4.917, 0.766, 10.298], [6.278, 0.228, 11.035], [0.06, 2.93, 10.381], [2.497, 7.604, 7.872], [0.791, 1.646, 13.749], [8.548, 8.969, 6.115], [0.393, 4.509, 6.851], [9.974, 1.271, 14.576], [6.854, 7.806, 7.589], [10.115, 5.268, 9.214], [3.481, 0.651, 9.568], [3.082, 9.58, 9.867], [9.142, 8.653, 8.685], [6.147, 5.694, 6.315], [2.276, 0.732, 5.885], [8.913, 0.657, 7.652], [0.917, 5.072, 11.717], [10.33, 0.14, 5.508], [0.641, 1.118, 12.235], [8.212, 4.478, 7.559], [0.707, 1.462, 10.667], [4.796, 1.503, 5.735], [8.93, 4.713, 11.573], [2.027, 4.667, 6.805], [2.925, 6.918, 10.297], [6.284, 2.523, 17.433], [7.655, 2.634, 9.431], [0.05, 9.358, 9.106], [6.404, 3.73, 9.638], [1.05, 3.262, 13.699], [5.98, 9.34, 11.83], [6.441, 8.126, 14.976], [6.69, 4.342, 7.016], [7.545, 0.778, 5.392], [4.416, 7.71, 6.121], [2.776, 3.269, 6.395], [7.302, 1.244, 17.265], [5.593, 3.934, 8.158], [2.401, 5.958, 5.837], [9.656, 5.201, 7.667], [9.346, 6.672, 7.056], [7.683, 3.279, 14.147], [8.824, 0.057, 6.12], [1.714, 4.616, 13.093], [8.856, 0.187, 15.021], [0.803, 8.386, 10.15], [1.202, 10.078, 6.213], [2.55, 5.073, 8.293], [4.798, 6.534, 8.437], [9.349, 9.677, 16.208], [5.488, 3.374, 10.91], [6.364, 1.635, 6.149], [6.994, 5.234, 10.037], [6.475, 1.238, 7.731], [7.587, 5.618, 11.521], [3.366, 1.736, 6.502], [7.773, 1.135, 8.714], [0.888, 9.844, 7.803], [2.325, 8.417, 10.725], [8.456, 7.984, 7.381], [6.737, 3.186, 5.904], [0.679, 3.68, 17.154], [7.406, 0.04, 9.846], [1.851, 8.677, 5.619], [4.455, 10.024, 21.097], [4.548, 2.097, 25.183], [0.872, 3.106, 19.816], [9.888, 0.345, 19.449], [1.908, 5.036, 16.682], [2.797, 0.949, 25.607], [9.31, 7.232, 21.581], [1.398, 6.952, 20.776], [2.794, 10.014, 24.079], [6.3, 10.013, 24.078], [2.864, 4.545, 21.769], [4.547, 3.35, 23.601], [3.433, 3.524, 16.305], [6.3, 8.64, 25.548], [9.798, 8.639, 25.559], [8.058, 8.602, 23.596], [4.141, 0.55, 16.566], [2.795, 6.201, 25.608], [3.81, 5.896, 17.098], [4.548, 0.625, 23.792], [9.795, 4.759, 24.084], [8.047, 5.878, 23.788], [6.298, 0.948, 25.606], [8.679, 6.47, 14.654], [9.585, 3.584, 18.386], [4.547, 7.348, 25.179], [4.945, 3.983, 17.696], [1.039, 8.602, 23.596], [8.05, 3.352, 23.599], [2.057, 5.539, 18.815], [8.576, 4.372, 16.972], [3.807, 2.972, 19.106], [1.046, 0.629, 23.79], [2.794, 4.761, 24.086], [4.546, 5.875, 23.793], [0.953, 8.877, 21.435], [0.039, 8.855, 19.523], [6.299, 3.39, 25.554], [2.762, 9.607, 22.016], [8.049, 0.628, 23.787], [7.647, 1.049, 15.682], [6.616, 4.706, 21.888], [1.046, 3.35, 23.603], [2.793, 8.641, 25.547], [6.297, 6.2, 25.606], [8.049, 2.095, 25.181], [6.297, 4.762, 24.083], [7.854, 2.798, 21.532], [4.548, 8.6, 23.596], [3.29, 8.473, 15.828], [8.17, 9.744, 19.719], [8.2, 5.712, 20.843], [8.055, 3.903, 19.837], [9.724, 9.793, 22.015], [9.744, 4.605, 21.914], [8.049, 7.348, 25.179], [6.08, 2.114, 21.217], [9.793, 3.388, 25.557], [0.546, 7.108, 18.783], [3.924, 6.813, 19.104], [1.044, 7.349, 25.18], [6.35, 9.802, 21.929], [9.794, 6.196, 25.608], [9.797, 10.01, 24.081], [9.797, 0.944, 25.608], [1.045, 5.876, 23.792], [4.556, 3.429, 21.1], [7.182, 7.337, 20.084], [3.516, 1.699, 21.303], [1.06, 4.832, 20.889], [2.797, 3.39, 25.559], [1.046, 2.095, 25.185], [4.729, 2.268, 13.749], [1.652, 5.656, 14.406], [9.127, 1.569, 20.782], [2.351, 1.603, 19.641], [0.678, 6.687, 16.759], [3.63, 1.842, 15.243], [2.921, 9.832, 17.507], [9.954, 5.482, 19.431], [5.009, 5.068, 19.45], [4.114, 6.815, 14.024], [1.065, 0.348, 20.594], [8.031, 8.769, 21.486], [2.282, 7.728, 14.188], [5.989, 5.264, 16.095], [5.452, 7.727, 17.804], [1.411, 0.645, 18.023], [3.754, 0.033, 19.267], [7.259, 8.53, 18.36], [4.507, 5.963, 12.11], [8.782, 1.614, 18.049], [4.982, 7.114, 15.879], [2.51, 8.435, 12.31], [6.669, 10.339, 17.749], [7.793, 7.179, 11.823], [6.519, 5.081, 12.696], [8.459, 9.78, 13.728], [6.926, 1.259, 12.085], [7.132, 8.47, 13.179], [8.831, 7.495, 17.648], [9.697, 7.744, 15.791], [2.063, 0.976, 14.48], [4.456, 8.165, 20.409], [7.761, 4.84, 15.287], [6.266, 2.946, 12.791], [2.434, 8.117, 18.399], [0.493, 8.393, 14.428]]}, "structure_after_r2SCAN": {"cell_angstrom": [10.5, 10.5, 31.0], "elements": "O Si Si O O Si Si O O Si O O Si O O O O O Si O O O O O O O O O Si O O Si O O O Si Si O O O Si O O O Si O O Si O O Si Si Si O Si O O O O Si O O Si Si Si O Si Si O O O O Hf Hf O Hf Hf O O O Hf Hf O O O O O O O O O O Hf O O O Hf Hf Hf O O O O O O Hf O Hf O O O O O O O O O Hf Hf Hf O O O Hf O O O Hf O O Hf Hf Hf O O Hf O O Hf O O Hf O Hf O O O Sn O Sn Sn O O O O Sn Sn O O O O Sn Sn O Sn O O O O O O Sn O Sn O O Sn Sn O O", "tags": "100010111110100100110000101010101110111100001000010111000110101000100110121112112212122212122221121221112221121211222221211111121211212222111122111111111111111111111111111111111111", "positions_angstrom": [[10.331, 0.294, 9.868], [2.773, 7.508, 6.273], [5.548, 6.995, 7.077], [3.584, 1.217, 8.018], [2.286, 1.43, 10.2], [3.217, 6.475, 8.783], [10.215, 4.461, 10.605], [2.918, 4.048, 12.417], [4.942, 0.78, 10.343], [6.285, 0.05, 10.951], [0.104, 2.925, 10.296], [2.497, 7.604, 7.872], [0.731, 1.796, 13.573], [8.548, 8.969, 6.115], [0.393, 4.509, 6.851], [9.966, 1.299, 14.4], [6.854, 7.806, 7.589], [10.115, 5.268, 9.214], [3.527, 0.622, 9.534], [3.219, 9.53, 9.664], [9.142, 8.653, 8.685], [6.147, 5.694, 6.315], [2.276, 0.732, 5.885], [8.913, 0.657, 7.652], [0.788, 5.228, 11.542], [10.33, 0.14, 5.508], [0.56, 1.117, 12.135], [8.212, 4.478, 7.559], [0.715, 1.441, 10.591], [4.796, 1.503, 5.735], [8.811, 4.586, 11.42], [2.027, 4.667, 6.805], [3.043, 6.906, 10.325], [5.981, 2.611, 16.607], [7.607, 2.608, 9.491], [0.05, 9.358, 9.106], [6.407, 3.753, 9.638], [0.577, 3.419, 13.454], [6.066, 9.139, 11.671], [6.313, 8.197, 14.585], [6.69, 4.342, 7.016], [7.545, 0.778, 5.392], [4.416, 7.71, 6.121], [2.776, 3.269, 6.395], [7.076, 1.399, 16.607], [5.593, 3.934, 8.158], [2.401, 5.958, 5.837], [9.656, 5.201, 7.667], [9.346, 6.672, 7.056], [8.173, 3.669, 13.879], [8.824, 0.057, 6.12], [1.471, 4.621, 12.875], [8.833, 0.255, 14.794], [0.891, 8.389, 10.076], [1.202, 10.078, 6.213], [2.55, 5.073, 8.293], [4.798, 6.534, 8.437], [9.362, 9.962, 16.13], [5.637, 3.486, 11.108], [6.364, 1.635, 6.149], [6.959, 5.284, 9.883], [6.475, 1.238, 7.731], [7.64, 5.706, 11.299], [3.366, 1.736, 6.502], [7.773, 1.135, 8.714], [0.888, 9.844, 7.803], [2.438, 8.433, 10.58], [8.456, 7.984, 7.381], [6.737, 3.186, 5.904], [0.478, 3.769, 16.642], [7.416, -0.014, 9.777], [1.851, 8.677, 5.619], [4.512, 10.416, 20.504], [4.55, 2.152, 24.472], [0.918, 3.341, 19.294], [9.876, 0.408, 18.468], [1.762, 5.113, 16.33], [2.799, 1.003, 24.896], [9.404, 7.396, 20.786], [1.52, 7.164, 20.156], [2.797, 10.069, 23.368], [6.303, 10.068, 23.366], [2.894, 4.705, 21.139], [4.55, 3.405, 22.89], [3.317, 3.674, 15.911], [6.302, 8.695, 24.836], [9.8, 8.694, 24.848], [8.061, 8.657, 22.885], [4.188, 0.31, 15.744], [2.798, 6.256, 24.897], [3.754, 5.971, 16.674], [4.55, 0.68, 23.081], [9.798, 4.814, 23.372], [8.05, 5.932, 23.077], [6.301, 1.003, 24.895], [8.626, 6.77, 14.125], [9.504, 3.609, 18.019], [4.55, 7.402, 24.468], [4.881, 4.242, 17.268], [1.042, 8.656, 22.885], [8.052, 3.407, 22.888], [1.944, 5.637, 18.317], [8.372, 4.594, 16.742], [3.782, 3.17, 18.57], [1.049, 0.683, 23.079], [2.796, 4.816, 23.375], [4.548, 5.93, 23.082], [0.962, 9.112, 20.758], [0.033, 9.006, 18.785], [6.301, 3.444, 24.843], [2.771, 9.823, 21.283], [8.052, 0.683, 23.076], [7.45, 1.136, 14.975], [6.513, 4.648, 21.238], [1.049, 3.405, 22.892], [2.796, 8.695, 24.836], [6.3, 6.254, 24.895], [8.052, 2.15, 24.47], [6.3, 4.816, 23.372], [7.815, 2.815, 20.822], [4.551, 8.655, 22.885], [3.294, 8.389, 15.259], [8.161, 9.886, 19.008], [8.182, 5.84, 20.299], [7.874, 4.085, 19.251], [9.703, 9.975, 21.307], [9.694, 4.68, 21.258], [8.051, 7.402, 24.468], [6.054, 2.091, 20.461], [9.796, 3.442, 24.846], [0.461, 7.179, 18.318], [3.849, 7.057, 18.691], [1.046, 7.403, 24.469], [6.394, 9.955, 21.233], [9.797, 6.251, 24.897], [9.8, 10.064, 23.37], [9.8, 0.999, 24.897], [1.047, 5.931, 23.081], [4.594, 3.62, 20.59], [7.15, 7.46, 19.513], [3.49, 1.874, 20.734], [1.071, 5.012, 20.384], [2.8, 3.445, 24.848], [1.049, 2.149, 24.474], [4.958, 3.083, 13.642], [1.591, 5.724, 14.077], [9.188, 1.922, 19.685], [2.286, 1.822, 19.101], [0.51, 6.78, 16.309], [3.805, 2.049, 14.979], [2.878, 9.995, 17.006], [9.871, 5.58, 18.916], [4.966, 5.292, 18.995], [4.085, 6.549, 13.47], [0.954, 0.518, 19.807], [8.062, 8.907, 20.793], [2.251, 7.702, 13.742], [5.902, 5.362, 15.506], [5.323, 7.839, 17.292], [1.39, 0.843, 17.31], [3.727, 0.334, 18.631], [7.07, 8.681, 17.805], [4.621, 4.854, 12.51], [8.558, 1.794, 17.237], [4.885, 7.156, 15.415], [2.593, 8.733, 12.128], [6.518, 10.483, 17.115], [8.104, 7.227, 11.429], [6.532, 5.509, 12.53], [8.604, 9.517, 13.746], [7.033, 0.969, 12.088], [7.304, 8.23, 12.959], [8.47, 7.566, 16.908], [9.658, 8.031, 15.368], [2.187, 1.416, 14.118], [4.528, 8.534, 19.712], [7.822, 5.225, 15.07], [6.849, 2.624, 12.966], [2.405, 8.263, 17.802], [0.579, 8.595, 14.148]]}, "run_times": ["melt and quench of 2 cells with the learned potential PET-MAD, 64 runs (180 atoms): 2,368 to 6,278 s each on 4 vCPUs (AMD EPYC, Intel Xeon).", "r²SCAN relaxation, 126 runs (180 atoms): 95 to 953 s each on 16 vCPUs (AMD EPYC, Intel Xeon).", "HSE06 single point, 4 runs (180 atoms): 495 to 912 s each on 16 vCPUs (AMD EPYC, Intel Xeon)."]}